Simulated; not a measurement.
{"formula": "Th(SO4)(TeO3)", "space_group": "P2_1/c", "property": "refractive index and optical absorption", "method": {"name": "r²SCAN+rVV10 by independent particles, moved to HSE06's gap, without excitons, local fields, phonons or spin–orbit coupling", "program": "dft", "known_error": "In our tests on 54 crystals with direct gaps over 1.2 eV, it missed the refractive index measured below the gap by 3% on average, while Abbe numbers were about a quarter too high, and absorption near the edge was often only half the measured."}, "notes": ["Local fields would lower the index and the absorption most for light polarised perpendicular to its layers. In our tests on four layered semiconductors, that index less the one within the layers was 0.2 to 0.6 too high, so a large birefringence may be half the real one, and a small one many times too small or of the wrong sign. If p, d or f levels of Te form a band edge, spin–orbit coupling mixes them, which can brighten a weak or forbidden transition, though not one that parity forbids, and can shrink the spread between polarisations.", "Coordinates of k are in the reciprocal axes of the conventional cell.", "The remaining notes are on the crystal's structure and ground state.", "The gap in r²SCAN+rVV10 is typically 20 to 30% too narrow, by our tests."], "caution": "Some of these results are doubtful; see the notes after them.", "values": {"refractive_index_at_long_wavelengths": 1.89, "electronic_permittivity": 3.58, "refractive_index_at_589_nm": 1.92, "refractive_index_at_589_nm_by_polarisation": {"nearly perpendicular to the bc plane": 1.87, "along b": 1.92, "at 5° from c": 1.97}, "birefringence_at_long_wavelengths": 0.094, "birefringence_at_589_nm": 0.102, "abbe_number": 43, "onset_of_direct_absorption_at_1_per_μm_eV": 5.91, "onset_above_band_gap_eV": 0.01, "onset_of_direct_absorption_at_10_per_μm_eV": 5.96, "direct_absorption_at_589_nm_per_μm": 0, "efficiency_of_an_ideal_solar_cell_0.5_μm_thick_by_direct_absorption_percent": 0.0}, "structure": {"cell": {"a": 7.453, "b": 13.799, "c": 5.649, "beta": 109.7}, "sites": [["Th", "4e", 0.0887, 0.1329, 0.4186], ["Te", "4e", 0.2424, 0.6266, 0.7728], ["S", "4e", 0.391, 0.1373, 0.1073], ["O", "4e", 0.0695, 0.7197, 0.8234], ["O", "4e", 0.0882, 0.585, 0.4598], ["O", "4e", 0.1386, 0.5412, 0.956], ["O", "4e", 0.2611, 0.218, 0.1331], ["O", "4e", 0.3217, 0.0977, 0.8508], ["O", "4e", 0.3705, 0.0646, 0.2922], ["O", "4e", 0.4144, 0.6728, 0.3246]], "relaxed_in": "r²SCAN+rVV10", "starting_structure": "a measured one from the Crystallography Open Database"}, "ground_state": {"method": "r²SCAN+rVV10", "program": "dft", "energy_above_hull_meV_per_atom": 0, "magnetic_order": "none"}, "notes_on_the_results": {"notes": ["Every transition is moved up by 1.03 eV, which makes the least direct gap 5.90 eV, as in HSE06. That is also its band gap.", "The transition across r²SCAN+rVV10's least direct gap, at a point near k = (0.2, 0, −0.34), is weak: its Kane energy 2|p|²/m is 0.06 eV, as a mean over polarisations. The first transition at that point whose mean Kane energy is 1 eV or more lies 0.85 eV higher. But absorption is strong just above that gap, so the transition across the least direct gap doesn't describe the edge.", "Some polarisation reaches 1 per μm at 5.91 eV, and at 6.07 eV all of them do, a spread of 0.17 eV. The first polarisation lies along b and the last nearly perpendicular to the bc plane, 90° apart.", "Up to 13 eV, the mean ε₂, smoothed by 0.1 eV, has peaks of 3.7 at 7.5 eV, 3.9 at 8.9 eV and 3.8 at 10.6 eV.", "Spin–orbit coupling, which is left out, narrows the least direct gap by 0.08 eV, and may move the onsets by as much.", "The onsets share the error of HSE06's gap. In our tests on crystals other than halides to which it gave 4 to 6 eV, HSE06 missed 14 measured band gaps by 0.4 eV on average, nearly always too narrow, and 28 edges of absorption by as much, either way."]}, "run_times": {"this_property": ["HSE06 single point with band energies (40 atoms, 12 k-points, bands at 9 k-points): 44 s on 16 vCPUs (AMD EPYC).", "r²SCAN+rVV10 single point with independent-particle optics (40 atoms, 40 k-points, 318 bands, k·p interpolation between the k-points): 68 s on 16 vCPUs (AMD EPYC).", "r²SCAN+rVV10 single point with independent-particle optics (40 atoms, 40 k-points, 1 k-point for the optics, 123 empty bands): 44 s on 16 vCPUs (AMD EPYC).", "Together these used 42 vCPU-minutes."]}}